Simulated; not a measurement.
{"formula": "SrSnO3", "space_group": "I4/mcm", "property": "refractive index and optical absorption", "method": {"name": "r²SCAN by independent particles, moved to HSE06's gap, without excitons, local fields, phonons or spin–orbit coupling", "program": "dft", "known_error": "In our tests on 54 crystals with direct gaps over 1.2 eV, it missed the refractive index measured below the gap by 3% on average, while Abbe numbers were about a quarter too high, and absorption near the edge was often only half the measured."}, "notes": ["The onsets share the error of HSE06's gap. In our tests on 31 oxides and halides of Zn, Cd, Ga, In, Ge, Sn or Sb, HSE06's gap was nearly always narrower than the measured one, by 0.55 eV on average.", "The remaining notes are on the crystal's structure and ground state.", "A real form can lie above another if it is made at high pressure or temperature. DFT can also misrank two forms, as r²SCAN puts rutile above anatase, and hcp Co above bcc.", "The gap in r²SCAN is typically 20 to 30% too narrow, by our tests."], "structure": {"cell": {"a": 5.675, "c": 8.225}, "sites": [["Sr", "4b", 0, 0.5, 0.25], ["Sn", "4c", 0, 0, 0], ["O", "4a", 0, 0, 0.25], ["O", "8h", 0.1978, 0.6978, 0]], "relaxed_in": "r²SCAN", "starting_structure": "a calculated one from the Materials Project"}, "values": {"refractive_index_at_long_wavelengths": 1.92, "electronic_permittivity": 3.68, "refractive_index_at_589_nm": 1.96, "refractive_index_at_589_nm_by_polarisation": {"across c": 1.95, "along c": 1.96}, "birefringence_at_long_wavelengths": 0.01, "birefringence_at_589_nm": 0.009, "abbe_number": 34, "onset_of_direct_absorption_at_1_per_μm_eV": 4.02, "onset_above_band_gap_eV": 0.54, "onset_of_direct_absorption_at_10_per_μm_eV": 4.66, "direct_absorption_at_589_nm_per_μm": 0, "efficiency_of_an_ideal_solar_cell_0.5_μm_thick_by_direct_absorption_percent": 0.0}, "ground_state": {"method": "r²SCAN", "program": "dft", "energy_above_hull_meV_per_atom": 7, "magnetic_order": "none"}, "notes_on_the_results": {"notes": ["Every transition is moved up by 0.94 eV, which makes the least direct gap 3.51 eV, as in HSE06. The band gap in HSE06 is 3.48 eV, and without phonons nothing is absorbed between the two.", "The transition across r²SCAN's least direct gap, at Γ, is forbidden or nearly so: its Kane energy 2|p|²/m is under 0.01 eV. The first transition at that point whose mean Kane energy is 1 eV or more lies 0.50 eV higher.", "Direct absorption that is under 1 per μm, but can still matter in a thick piece, begins at the least direct gap of 3.51 eV.", "Some polarisation reaches 1 per μm at 4.01 eV, and at 4.10 eV all of them do, a spread of 0.09 eV. By axis, it is first reached at 4.01 eV across c and 4.10 eV along c.", "Up to 11 eV, the mean ε₂, smoothed, has peaks of 5.3 at 9.2 eV and 4.6 at 10.7 eV.", "The remaining notes are on the crystal's structure and ground state.", "The crystal lies 7 meV per atom above another structure of this formula, a measured one (COD 9014162) in space group Pnma."]}, "run_times": {"this_property": ["HSE06 single point with band energies (10 atoms, 75 k-points, bands at 3 k-points): 32 s on 16 vCPUs (AMD EPYC).", "r²SCAN single point with independent-particle optics, 2 runs (10 atoms, 5×5×5 k-mesh): 11 s (1 k-point for the optics, 27 empty bands) and 74 s (40 empty bands) on 4 vCPUs.", "Together these used 14 vCPU-minutes."]}}